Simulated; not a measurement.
{"formula": "Tb3Co3Ga", "space_group": "Cmcm", "property": "orbital make-up of the electronic states", "method": {"name": "r²SCAN, with Löwdin's projections of the states", "program": "our DFT code", "known_error": "In our tests on 61 crystals, our DFT code and VASP agreed within 0.05 eV on a centre and 1 point on a share nine times in ten, but another choice of orbitals often changes a share by 10 to 60% of itself, and typically moves a centre by 0.1 eV, or by 0.3 for an early metal's d and 0.7 for a metal's p."}, "notes": ["Our DFT code projects the states on free atoms' orbitals, made orthogonal by Löwdin's method, and our own script averages over energy, so counts and shares are approximate.", "A shell's centre is the mean energy of the middle 80% of its filled states, over all its element's atoms, and its marks are the means around their 10% and 90% points. Its count includes its share of the bonds, so a formally empty shell has one too.", "Energies are from the Fermi level, and states are counted down to −12 eV, or −17 for Tb 5d, Ga 4s and Ga 4p. A shell may have gaps between its marks, so its centre is a mean and needn't be a level. Weight in a distant band can pull a mark far out, and the centre too.", "Densities of states are of both spins, and are converged to about 5%, except beside narrow peaks and in dips. Those at the Fermi level are averaged over about 0.1 eV, so beside a steep edge they take in its tail.", "The rest of the states lies in shells that aren't named, such as most elements' outer s, or in no orbital, as between the atoms. Most metals' empty p shells aren't projected on, so their neighbours' counts and shares take in part of that weight.", "The d shell of Tb is wide enough to take in part of the neighbours' states, so its weight in the filled states and at the Fermi level can be too high.", "The remaining notes are on the crystal's structure and ground state.", "Tb is calculated as trivalent, with its 4f electrons held in the core, so their moment and levels are left out. Its PAW file is pslibrary's, regenerated with an added f projector that was set by agreement with VASP.", "r²SCAN puts the magnetic metals Cr, Fe and Co too low in energy beside many of their compounds, so one that has been made can seem unstable, most of all where that element is among its competing phases.", "r²SCAN can give a metal moments that are too large, or that the real one lacks, and can choose the wrong order."], "caution": "The crystal's structure or ground state is in some doubt; see the notes after the results.", "values": {"filled_shells": {"Tb 5d": {"electrons_per_atom": 2.2, "centre_eV": -2.0, "lower_mark_eV": -4.4, "upper_mark_eV": -0.4}, "Co 3d": {"electrons_per_atom": 7.8, "centre_eV": -2.06, "lower_mark_eV": -3.4, "upper_mark_eV": -0.8}, "Ga 4s": {"electrons_per_atom": 1.2, "centre_eV": -6.96, "lower_mark_eV": -8.0, "upper_mark_eV": -3.2}, "Ga 4p": {"electrons_per_atom": 2.5, "centre_eV": -2.6, "lower_mark_eV": -4.7, "upper_mark_eV": -0.5}}, "states_at_the_fermi_level_per_eV_per_atom": 0.55, "mean_states_per_eV_per_atom_in_ranges_from_the_fermi_level": {"−1.5 to 0 eV": 1.05, "−0.3 to 0 eV": 0.67, "0 to 0.3 eV": 0.52, "0 to 1.5 eV": 0.98}, "shares_at_the_fermi_level_percent": {"Co 3d": 37, "Tb 5d": 36, "Ga 4p": 12, "Ga 4s": 1, "the rest": 15}, "states_at_the_fermi_level_per_eV_per_atom_of_its_element": {"Tb 5d": 0.46, "Co 3d": 0.48, "Ga 4s": 0.021, "Ga 4p": 0.45}}, "structure": {"cell": {"a": 4.237, "b": 10.09, "c": 12.566}, "sites": [["Tb", "4c", 0, -0.0144, 0.25], ["Tb", "8f", 0, 0.2738, 0.1058], ["Co", "4c", 0, 0.6708, 0.25], ["Co", "8f", 0, 0.4323, 0.5866], ["Ga", "4a", 0, 0, 0]], "relaxed_in": "r²SCAN", "starting_structure": "a calculated one from the Materials Project"}, "ground_state": {"method": "r²SCAN", "program": "our DFT code", "energy_above_hull_meV_per_atom": 54, "magnetic_order_without_4f_moments": "ferromagnetic", "kind_of_order_is_decided_in_this_method": false}, "notes_on_the_results": {"notes": ["Within 1.5 eV of the Fermi level the density of states, per eV and atom and averaged over about 0.1 eV, is highest (1.55) at −0.85 eV. Within 1.5 eV of the Fermi level it is lowest (0.51) at +0.15 eV.", "The remaining notes are on the crystal's structure and ground state.", "The magnetic order is undecided, since the lowest states are too close to rank with confidence."]}, "run_times": {"this_property": ["Our DFT code, r²SCAN single point with density of states (14 atoms, 243 k-points, 1,734-point k-mesh for the density of states, spin-polarised): 2.7 min on 16 vCPUs (AMD EPYC)."]}}